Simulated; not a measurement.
{"film": "amorphous In–Ga–Zn oxide (In:Ga:Zn = 1:1:2)", "defect": "one added H", "method": "Plane-wave PAW DFT in VASP 6.6.1, with the potentials In_d, Ga_d_GW, Zn, O and H, at 450 eV, in a periodic amorphous cell of about 72 metal atoms, made self-consistent at the one k-point (¼, ¼, ¼). Each run begins with a rough one in PBEsol, which in a charged cell gives a BRMIX warning, as it starts from neutral atoms. Every run is a single point at a structure that r²SCAN relaxed in our DFT code, in a cell that a learned potential had quenched. A defect's structure is a minimum from a search about one site. It needn't be the lowest there, nor its charge the stable one. The cell has one defect for about 100 O, and a uniform background cancels any charge. Its O are matched to the perfect film's by the least movement, which also names any vacant site, and a distance from the defect is from the nearest of that site and its H. r²SCAN and LAK are meta-GGAs, and HSE06 is a screened hybrid. A shift is a core electron's binding energy, as XPS sees it, less its element's mean in the perfect cell. An initial-state shift has no hole, and is that of the depth of r²SCAN's 1s level, for the metals too. A shift with the hole comes from the cost in total energy of taking an electron from one atom's O 1s, In 3d, Ga 2p or Zn 2p shell and out of the cell, while the valence electrons relax, without spin, and the atoms and the other core electrons are held. That cost less the 1s level's depth is set against its mean over eight O, or two atoms of that metal, drawn at random from the perfect cell, and the difference is added to the initial-state shift. A defect's cell is aligned with the perfect one on the levels of the half of the atoms that lie furthest from the defect. The atoms described are any hydroxyl's O, the nearest metal to any H on metal and, where electrons are trapped, the nearby metal or pair of metals whose spheres gain most s electrons in r²SCAN. Beside an H, those must also match the metals that hold the electrons in our DFT code. If that leaves no O or no metal, the most changed one is added, which is that within 4 Å whose 1s level the defect moves most, up or down. In, Ga and Zn count as bonded to O within 2.65, 2.35 and 2.5 Å, and to H within 2.45, 2.2 and 2.25, and H to O within 1.3.", "film's_making": "The film is modelled by 8 cubic, periodic and stoichiometric cells of 162 atoms, with no surface and no hydrogen of their own. A learned potential cooled each from a melt, at 30 K/ps from 1,900 to 700 K, at no pressure. Most compositions were cooled more slowly, but those like this one then tend to crystallise. r²SCAN relaxed the cells to zero pressure, though a cube keeps a shear stress of about 1 GPa, and aged them: it put a vacancy (neutral, and +2) or a proton at each O, or a hydride beside each metal atom, relaxed, undid that and relaxed again, and kept any form that was over 0.04 eV lower with no O–O or metal–metal bond. A wider search can still find lower ones. A sputtered or ALD film isn't made so, and its structure may differ.", "known_errors": "An initial-state shift can have the wrong sign beside a defect: in our first 450 or so defects, r²SCAN's hole added 0.4 to 1.0 eV at a hydroxyl, and took 0.3 to 1.0 eV from a metal with trapped electrons, 0.2 ± 0.1 from a hydride's metal and 0.1 ± 0.2 from an O beside a vacancy. Beside a charged defect that was alone, with no free carriers, the shifts would be roughly 0.2 eV higher for each positive charge and lower for each negative one, which can be 100% of them, and that isn't added. The few drawn atoms leave the zero of the shifts with a hole unsure by about 0.04 eV, or 8% of a shift of 0.5 eV. In five defects' cells, a cutoff of 600 eV or four k-points moved r²SCAN's shifts by at most 0.01 eV, or 2% of their mean size. Between gases, such shifts were within about 5% of those of PySCF with all electrons, though each metal had only two or three gases. No larger cell was tried, and no second code has repeated a film.", "lab_check": "Against hydroxyls' measured O 1s shifts in eight crystalline hydroxides and oxyhydroxides, r²SCAN's were 14% (0.16 eV) off on average, mostly too small, which passes our bar of 25%. LAK's and HSE06's were 12% off. In amorphous InGaZnO₄, ZnGa₂O₄ and ZnAl₂O₄, seven separations of O 1s from a metal's line, less the same in that metal's own oxide, were 92% (0.23 eV) off in r²SCAN, which misses that bar, though the sources themselves scatter by 0.1 to 0.3 eV. The shifts of metal–metal bonds in GaSe and InSe had the right sign and were 33% too small, but are too few for a test. No shift at a vacancy or a hydride was checked.", "series": "XPS shifts: added H atoms in amorphous In–Ga–Zn oxide (In:Ga:Zn = 1:1:2)", "cell": {"name": "cell 8, site 79", "atoms_with_no_defect": "In18 Ga18 Zn36 O90", "side_Å": 12.73, "film's_density_g/cm³": 5.67}, "charge": "+1", "hydrogen_is": "a hydroxyl", "atoms_within_4_Å_of_the_defect_or_described_below,_by_their_numbers_in_this_cell,_xyz_in_Å": "H 162: 0.00 0.00 0.00; O 96: -0.96 0.19 0.06; O 92: 1.89 0.57 -0.30; Ga 22: -1.30 1.00 1.94; O 79: 1.46 -1.92 0.99; In 7: -2.07 -1.61 -0.05; In 5: 1.10 2.44 -0.20; O 143: 0.08 2.22 1.73; O 89: -1.12 -0.86 2.48; Ga 31: 2.73 -0.56 0.87; Zn 64: 2.11 -0.23 -2.10; O 159: 0.58 0.50 -2.94; Zn 54: -1.18 -0.12 -2.90; Ga 20: 1.02 -3.03 -0.46; O 85: -0.83 -3.21 -0.72; Zn 68: 0.44 -2.15 2.69; O 109: -0.61 3.31 -0.92; O 142: -2.71 -1.07 -1.96; O 132: 2.18 -2.19 -1.72; O 110: -2.90 1.81 1.31; Zn 55: -2.32 2.84 -0.32", "atoms": [{"line": "O 1s of atom 96", "is": "a hydroxyl's O", "neighbours_(and_how_many_O_each_metal_has)": "Ga at 2.07 Å (5 O), In at 2.12 Å (4 O); H at 0.979 Å", "from_the_defect_Å": 0.98, "in_the_perfect_film": "Ga at 1.96 Å (5 O), Zn at 2.00 Å (4 O), In at 2.06 Å (4 O)", "moved_from_there_Å": 0.3, "initial-state_shift_in_r²SCAN_eV": 0.81, "of_which_the_change_from_the_perfect_film_eV": 1.07, "shift_with_the_hole_eV": {"r²SCAN": 1.49, "LAK": 1.65, "HSE06": 1.55}}, {"line": "Ga 2p of atom 22", "is": "the most changed metal within 4 Å", "neighbours": "O at 1.86, 1.90, 1.94, 2.05 and 2.07 Å; nearest metal Ga at 2.77 Å", "from_the_defect_Å": 2.53, "in_the_perfect_film": "O at 1.87, 1.94, 1.95, 1.96 and 2.06 Å; nearest metal Ga at 2.77 Å", "moved_from_there_Å": 0.05, "initial-state_shift_in_r²SCAN_eV": 0.32, "of_which_the_change_from_the_perfect_film_eV": 0.28, "shift_with_the_hole_eV": {"r²SCAN": 0.28, "LAK": 0.33, "HSE06": 0.32}}], "other_atoms_within_4_Å": {"columns": "the atom (and its neighbours), its distance from the defect in Å, its initial-state shift in r²SCAN, and the change in that from the perfect film, in eV", "rows": ["O 92 (InGaZn) 2.00 0.12 0.21", "O 79 (Ga2Zn) 2.60 0.26 0.00", "In 7 (4 O) 2.62 0.71 0.27", "In 5 (5 O) 2.69 0.26 0.10", "O 143 (In2Ga) 2.82 0.08 0.12", "O 89 (Ga2Zn) 2.85 0.28 0.07", "Ga 31 (4 O) 2.92 0.13 0.11", "Zn 64 (4 O) 2.99 -0.11 0.09", "O 159 (InZn2) 3.04 -0.51 -0.01", "Zn 54 (4 O) 3.13 -0.21 -0.05", "Ga 20 (4 O) 3.23 0.36 -0.01", "O 85 (InGa2) 3.39 0.80 0.02", "Zn 68 (4 O) 3.47 -0.42 0.01", "O 109 (In2Zn) 3.49 -0.03 0.06", "O 142 (In3Zn) 3.51 -0.01 0.12", "O 132 (GaZn3) 3.53 0.57 -0.01", "O 110 (GaZn3) 3.66 0.15 0.37", "Zn 55 (4 O) 3.68 0.07 0.20"]}, "initial-state_shifts_in_r²SCAN_of_the_cell's_89_O_other_than_a_hydroxyl's": {"mean_change_from_the_perfect_film_of_the_10_within_4_Å_eV": 0.1, "greatest_eV": {"here": 0.92, "at_the_same_sites_in_the_perfect_film": 0.78}, "number_over_+0.8_eV": {"here": 2, "at_the_same_sites_in_the_perfect_film": 0}}, "rough_addition_to_the_shifts_beside_the_defect_if_it_were_alone,_with_no_background_or_free_carriers,_as_a_point_charge_in_the_film's_calculated_static_permittivity_eV": 0.23, "mean_seconds_for_one_hole_on_16_vCPUs,_with_the_last_two_starting_from_r²SCAN's_orbitals": {"the start in PBEsol": 254, "r²SCAN": 402, "LAK": 450, "HSE06": 2586}, "run_times": ["r²SCAN ground state, with core levels and field gradients, in VASP, 2 runs (162 to 163 atoms): 677 to 724 s each on 16 vCPUs (AMD EPYC).", "single points with a core hole in r²SCAN, then LAK, then HSE06, in VASP, 2 runs (163 atoms): 3,392 to 3,998 s each on 16 vCPUs (AMD EPYC, Intel Xeon).", "LAK ground state, with core levels and field gradients, in VASP (163 atoms): 1,053 s on 16 vCPUs (AMD EPYC).", "HSE06 ground state, with core levels and field gradients, in VASP (163 atoms): 3,278 s on 16 vCPUs (AMD EPYC)."]}